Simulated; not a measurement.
{"formula": "RbSr2OsO5", "space_group": "Immm", "property": "band gap", "method": {"name": "HSE06, without phonons or spin–orbit coupling", "program": "dft", "known_error": "In our one test on a magnet of a 4d or 5d metal HSE06's gap was about 2 eV wider than the measured one, and in 44 magnetic insulators of 3d metals it missed by 0.7 eV on average."}, "notes": ["Whether the gap is direct is judged in the zone of the magnetic cell, which is twice as large as the crystal's primitive cell and folds its bands.", "Excitations within a partly filled d shell can absorb light far below this gap.", "Spin–orbit coupling, which is left out, may change this gap.", "The remaining notes are on the crystal's structure and ground state.", "The magnetic orders were compared without spin–orbit coupling, which is strong on Os, and can change which is lowest.", "r²SCAN can choose the wrong magnetic order, or give one to a crystal that really has none."], "structure": {"cell": {"a": 3.897, "b": 6.239, "c": 11.429}, "sites": [["Rb", "2a", 0, 0, 0], ["Sr", "4j", 0.5, 0, 0.2772], ["Os", "2c", 0.5, 0.5, 0], ["O", "2d", 0.5, 0, 0.5], ["O", "8l", 0, 0.2138, 0.3711]], "relaxed_in": "r²SCAN", "starting_structure": "a calculated one from the Alexandria database"}, "values": {"band_gap_eV": 2.61, "gap_type": "indirect", "least_direct_gap_eV": 2.66, "band_gap_with_spin_orbit_eV": null}, "ground_state": {"method": "r²SCAN", "program": "dft", "energy_above_hull_meV_per_atom": 0, "band_gap_eV": 1.34, "band_gap_with_spin_orbit_eV": 1.14, "magnetic_order": "antiferromagnetic"}, "notes_on_the_results": {"notes": ["HSE06 with spin–orbit coupling isn't set up here for magnets. The change that the coupling makes in r²SCAN would leave a gap of 2.42 eV, but what it does to this partly filled shell there needn't hold in HSE06."]}, "run_times": {"this_property": ["HSE06 single point with band energies (18 atoms, 3×3×3 k-mesh, bands at 7 k-points, spin-polarised): 43 s on 16 vCPUs (Intel Xeon)."]}}